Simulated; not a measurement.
{"material": "Ca(111) on SiO₂(101) (α-cristobalite structure)", "family": "metal films on ceramics with which they would react", "design": {"metal": "Ca(111)", "substrate": "cristobalite-SiO2(101)"}, "interface": "Ca(111) on SiO₂(101) (α-cristobalite structure)", "metal_structure": "fcc", "model": "A clean film on a clean face, at 0 K. It is strained to a common cell with at least six of its atoms to a layer, and never to a smaller one or a multiple of that, even where the two lattices match, so it usually meets the face at many different sites. The work of adhesion is the work to part them, or twice the metal's surface energy if that is less. The contact angle follows from it by the Young–Dupré equation.", "method": "r²SCAN+rVV10 with PAW, in the DFT code. The learned potential PET-MAD searched for the face's reconstruction and the film's placing, and DFT relaxed the lowest that it found, with the ceramic's lower half held and the film's outer layers rigid. There is no dipole correction. The search had left different reconstructions on the slab's top and its underside, and the film was laid on each. The first is the top's, and the second is the underside's, copied to the top. The work is counted from the more stable interface, which is the second, to the lower of the two bare slabs and of the two free films. The structures, the distances and the work before the sides relax are that interface's. The ceramic's surface energy is that of a slab with the lower of those two reconstructions on both sides, by r²SCAN+rVV10, with its own PAW datasets and a smooth cutoff centred on 540 eV. Each material's crystal, the ceramic's surface energy and the metal's were calculated once beforehand, and aren't among this design's timed runs. The crystals are from the DFT code, and a surface energy whose method isn't given above is from the DFT code.", "check_against_measurements": {"summary": "This method failed its check. On 45 pairs that would react, changes in the work of adhesion were 1.3 J/m² from those of liquid drops, mostly read at second hand, where 0.45 was allowed and predicting none gives 0.94. Under half of the large changes had the right sign. The drops' works were divided by 0.78, for temperature. A real drop lies on the products of its reaction, while this film lies on the unreacted crystal. The angle was not scored, and the height and any barrier are unchecked.", "properties": {}}, "caution": "Some of these results are doubtful; see the notes after them.", "work_of_adhesion_J_per_m2": null, "work_to_part_J_per_m2": null, "work_to_part_before_sides_relax_J_per_m2": null, "work_to_part_by_PET_MAD_J_per_m2": null, "given_back_as_sides_relax_J_per_m2": null, "contact_angle_degrees": null, "metal_surface_energy_J_per_m2": 0.56, "ceramic_surface_energy_mean_of_both_faces_J_per_m2": 0.78, "first_layer_above_highest_ceramic_atom_angstrom": null, "first_layer_to_nearest_ceramic_atom": null, "in_the_top_angstrom_of_a_cell_of_the_bare_face": "1 O, for the reconstruction under the film", "area_angstrom2": 122.5, "film_principal_strains": [0.0963, -0.0688], "angle_as_laid_between_film_shortest_in_plane_bond_and_face_shortest_repeat_degrees": 13.7, "k_mesh": [3, 2, 1], "electron_barrier_with_HSE06_edges_eV": null, "ceramic_HSE06_gap_on_its_mesh_eV": 7.63, "barrier_range_over_the_middle_atoms_eV": null, "barrier_definition": "The bulk's HSE06 conduction edge, lined up on the electrostatic potential at the slab's middle atoms, less the slab's r²SCAN+rVV10 Fermi level. The range is the span of those atoms' line-ups. That span is between single sites of a thin, relaxed slab, and isn't the mean's error. In 173 test designs the innermost atoms alone moved the mean by at most about 0.25 eV.", "crystals": ["SiO₂ is indexed in P41212, with a = 4.897 Å, c = 6.746 Å, as DFT relaxed it. It started from the Crystallography Open Database's entry 9009686, which PET-MAD relaxed first."], "structure_relaxed_by_PET_MAD": {"cell_angstrom": [[-8.336, 4.897, 0.0], [-8.336, -9.794, 0.0], [0.0, 0.0, 37.971]], "elements": ["O", "O", "O", "O", "O", "O", "Si", "Si", "Si", "O", "O", "O", "Si", "Si", "Si", "O", "O", "O", "O", "O", "O", "Si", "Si", "Si", "O", "O", "O", "Si", "Si", "Si", "O", "O", "O", "O", "O", "O", "O", "O", "O", "O", "O", "O", "Si", "Si", "Si", "O", "O", "O", "Si", "Si", "Si", "O", "O", "O", "O", "O", "O", "Si", "Si", "Si", "O", "O", "O", "Si", "Si", "Si", "O", "O", "O", "O", "O", "O", "O", "O", "O", "O", "O", "O", "Si", "Si", "Si", "O", "O", "O", "Si", "Si", "Si", "O", "O", "O", "O", "O", "O", "Si", "Si", "Si", "O", "O", "O", "Si", "Si", "Si", "O", "O", "O", "O", "O", "O", "O", "O", "O", "O", "O", "O", "Si", "Si", "Si", "O", "O", "O", "Si", "Si", "Si", "O", "O", "O", "O", "O", "O", "Si", "Si", "Si", "O", "O", "O", "Si", "Si", "Si", "O", "O", "O", "O", "O", "O", "Ca", "Ca", "Ca", "Ca", "Ca", "Ca", "Ca", "Ca", "Ca", "Ca", "Ca", "Ca", "Ca", "Ca", "Ca", "Ca", "Ca", "Ca", "Ca", "Ca", "Ca", "Ca", "Ca", "Ca", "Ca", "Ca", "Ca", "Ca", "Ca", "Ca", "Ca", "Ca", "Ca", "Ca", "Ca", "Ca"], "positions_angstrom": [[-13.863, -2.092, 5.5], [-5.527, 2.805, 5.5], [-5.527, -2.092, 5.5], [-7.74, -3.398, 6.55], [-7.74, -8.296, 6.55], [-7.74, 1.498, 6.55], [-8.752, -3.938, 7.697], [-8.752, -8.835, 7.697], [-8.752, 0.959, 7.697], [-9.18, -0.573, 7.425], [-9.18, -5.47, 7.425], [-0.844, -0.573, 7.425], [-13.265, -1.136, 6.72], [-13.265, -6.033, 6.72], [-4.929, -1.136, 6.72], [-13.737, -4.517, 6.678], [-5.401, 0.38, 6.678], [-5.401, -4.517, 6.678], [-14.009, -2.089, 7.857], [-5.673, 2.808, 7.857], [-5.673, -2.089, 7.857], [-14.497, -3.112, 6.639], [-6.161, 1.785, 6.639], [-6.161, -3.112, 6.639], [-10.084, -3.034, 7.692], [-10.084, -7.931, 7.692], [-10.084, 1.863, 7.692], [-10.458, -1.474, 7.845], [-10.458, -6.371, 7.845], [-2.122, -1.474, 7.845], [-11.669, -1.141, 6.838], [-11.669, -6.038, 6.838], [-3.333, -1.141, 6.838], [-7.99, -8.707, 9.103], [-7.99, 1.087, 9.103], [-7.99, -3.81, 9.103], [-10.878, -1.165, 9.364], [-10.878, -6.062, 9.364], [-2.543, -1.165, 9.364], [-14.089, -3.881, 10.438], [-5.753, 1.016, 10.438], [-5.753, -3.881, 10.438], [-15.674, -4.156, 10.53], [-7.338, 0.741, 10.53], [-7.338, -4.156, 10.53], [-7.6, -5.707, 10.88], [-7.6, 4.087, 10.88], [-7.6, -0.81, 10.88], [-11.242, -1.03, 10.928], [-11.242, -5.927, 10.928], [-2.906, -1.03, 10.928], [-11.613, -4.384, 11.217], [-3.278, 0.513, 11.217], [-11.613, 0.513, 11.217], [-12.52, -1.937, 11.312], [-12.52, -6.834, 11.312], [-4.184, -1.937, 11.312], [-12.93, -3.488, 11.488], [-4.594, 1.408, 11.488], [-4.594, -3.488, 11.488], [-8.035, -8.143, 11.67], [-8.035, 1.65, 11.67], [-8.035, -3.246, 11.67], [-8.396, -1.706, 11.965], [-8.396, -6.602, 11.965], [-8.396, 3.191, 11.965], [-9.984, -1.459, 11.833], [-9.984, -6.356, 11.833], [-1.648, -1.459, 11.833], [-13.478, -3.749, 13.004], [-5.087, 1.131, 13.027], [-5.146, -3.692, 13.011], [-7.961, -6.238, 13.487], [-7.961, 3.566, 13.487], [-7.954, -1.328, 13.487], [-11.279, -3.944, 14.444], [-3.096, 1.114, 14.802], [-11.352, 1.071, 14.57], [-12.886, -4.144, 14.43], [-4.656, 0.803, 14.526], [-4.607, -4.081, 14.458], [-4.907, -5.645, 14.742], [-13.228, -5.68, 14.815], [-4.926, -0.746, 14.925], [-8.47, -1.067, 14.976], [-8.402, -5.958, 14.994], [-8.465, 3.881, 14.97], [-8.778, -4.399, 15.233], [-8.897, -9.268, 15.167], [-8.867, 0.48, 15.232], [-9.76, -1.971, 15.362], [-9.709, -6.799, 15.46], [-9.726, 2.966, 15.414], [-10.117, -3.538, 15.468], [-10.118, -8.343, 15.64], [-10.134, 1.417, 15.544], [-13.556, -3.228, 15.598], [-5.528, 1.676, 15.583], [-5.35, -3.228, 15.635], [-5.58, -6.58, 15.854], [-5.694, 3.243, 15.899], [-5.694, -1.692, 15.968], [-7.17, -6.368, 15.966], [-7.25, 3.605, 16.001], [-7.278, -1.434, 16.017], [-10.68, -3.786, 16.981], [-2.042, 1.235, 17.254], [-10.606, 1.198, 17.096], [-13.286, -1.266, 17.302], [-13.405, -6.249, 17.374], [-5.192, -1.365, 17.507], [-9.741, -3.585, 19.431], [-9.804, -8.548, 19.852], [-9.706, 1.378, 19.584], [-11.021, -3.979, 18.512], [-2.621, 0.942, 18.702], [-10.949, 0.952, 18.619], [-11.279, -0.596, 18.942], [-11.378, -5.502, 18.897], [-3.029, -0.607, 18.901], [-6.94, -5.693, 19.525], [-15.308, -5.72, 20.021], [-6.922, -0.778, 19.734], [-16.011, -4.941, 18.75], [-7.221, 0.531, 18.776], [-7.437, -4.683, 18.322], [-7.649, -7.132, 19.443], [-7.673, 2.68, 20.499], [-7.591, -2.166, 19.333], [-8.202, -8.604, 19.709], [-8.164, 1.244, 19.925], [-8.157, -3.66, 19.385], [-12.242, -3.037, 19.007], [-3.904, 1.844, 19.084], [-3.886, -3.058, 19.116], [-12.604, -1.492, 18.719], [-12.688, -6.426, 18.773], [-4.334, -1.537, 18.834], [-5.378, -5.897, 19.83], [-13.737, -5.978, 19.957], [-5.356, -1.064, 20.087], [-15.773, -4.446, 21.028], [-7.789, -0.032, 20.978], [-7.601, -4.631, 20.657], [-15.118, -3.598, 23.159], [-19.718, 0.823, 23.17], [-16.027, 0.316, 22.996], [-17.873, -6.788, 23.228], [-22.437, -2.47, 23.329], [-18.802, -3.004, 22.868], [-20.66, -10.107, 23.061], [-25.217, -5.625, 23.149], [-21.506, -6.235, 22.7], [-17.317, -1.466, 26.019], [-13.586, -1.972, 26.132], [-18.206, 2.361, 26.141], [-20.101, -4.706, 25.962], [-16.366, -5.255, 26.177], [-20.993, -0.864, 26.202], [-22.82, -7.913, 25.982], [-19.15, -8.559, 26.142], [-23.812, -4.154, 26.204], [-19.404, 0.572, 29.268], [-15.7, 0.028, 29.268], [-11.995, -0.516, 29.268], [-22.183, -2.692, 29.268], [-18.478, -3.236, 29.268], [-14.773, -3.781, 29.268], [-24.962, -5.957, 29.268], [-21.257, -6.501, 29.268], [-17.552, -7.045, 29.268], [-16.317, -2.33, 32.471], [-20.948, 2.023, 32.471], [-17.243, 1.479, 32.471], [-19.096, -5.594, 32.471], [-23.726, -1.241, 32.471], [-20.022, -1.786, 32.471], [-21.874, -8.859, 32.471], [-26.505, -4.506, 32.471], [-22.8, -5.05, 32.471]]}, "structure_relaxed_by_DFT": {"cell_angstrom": [[-8.336, 4.897, 0.0], [-8.336, -9.794, 0.0], [0.0, 0.0, 37.971]], "elements": ["O", "O", "O", "O", "O", "O", "Si", "Si", "Si", "O", "O", "O", "Si", "Si", "Si", "O", "O", "O", "O", "O", "O", "Si", "Si", "Si", "O", "O", "O", "Si", "Si", "Si", "O", "O", "O", "O", "O", "O", "O", "O", "O", "O", "O", "O", "Si", "Si", "Si", "O", "O", "O", "Si", "Si", "Si", "O", "O", "O", "O", "O", "O", "Si", "Si", "Si", "O", "O", "O", "Si", "Si", "Si", "O", "O", "O", "O", "O", "O", "O", "O", "O", "O", "O", "O", "Si", "Si", "Si", "O", "O", "O", "Si", "Si", "Si", "O", "O", "O", "O", "O", "O", "Si", "Si", "Si", "O", "O", "O", "Si", "Si", "Si", "O", "O", "O", "O", "O", "O", "O", "O", "O", "O", "O", "O", "Si", "Si", "Si", "O", "O", "O", "Si", "Si", "Si", "O", "O", "O", "O", "O", "O", "Si", "Si", "Si", "O", "O", "O", "Si", "Si", "Si", "O", "O", "O", "O", "O", "O", "Ca", "Ca", "Ca", "Ca", "Ca", "Ca", "Ca", "Ca", "Ca", "Ca", "Ca", "Ca", "Ca", "Ca", "Ca", "Ca", "Ca", "Ca", "Ca", "Ca", "Ca", "Ca", "Ca", "Ca", "Ca", "Ca", "Ca", "Ca", "Ca", "Ca", "Ca", "Ca", "Ca", "Ca", "Ca", "Ca"], "positions_angstrom": [[-13.863, -2.092, 5.5], [-5.527, 2.805, 5.5], [-5.527, -2.092, 5.5], [-7.74, -3.398, 6.55], [-7.74, -8.296, 6.55], [-7.74, 1.498, 6.55], [-8.752, -3.938, 7.697], [-8.752, -8.835, 7.697], [-8.752, 0.959, 7.697], [-9.18, -0.573, 7.425], [-9.18, -5.47, 7.425], [-0.844, -0.573, 7.425], [-13.265, -1.136, 6.72], [-13.265, -6.033, 6.72], [-4.929, -1.136, 6.72], [-13.737, -4.517, 6.678], [-5.401, 0.38, 6.678], [-5.401, -4.517, 6.678], [-14.009, -2.089, 7.857], [-5.673, 2.808, 7.857], [-5.673, -2.089, 7.857], [-14.497, -3.112, 6.639], [-6.161, 1.785, 6.639], [-6.161, -3.112, 6.639], [-10.084, -3.034, 7.692], [-10.084, -7.931, 7.692], [-10.084, 1.863, 7.692], [-10.458, -1.474, 7.845], [-10.458, -6.371, 7.845], [-2.122, -1.474, 7.845], [-11.669, -1.141, 6.838], [-11.669, -6.038, 6.838], [-3.333, -1.141, 6.838], [-7.99, -8.707, 9.103], [-7.99, 1.087, 9.103], [-7.99, -3.81, 9.103], [-10.878, -1.165, 9.364], [-10.878, -6.062, 9.364], [-2.543, -1.165, 9.364], [-14.089, -3.881, 10.438], [-5.753, 1.016, 10.438], [-5.753, -3.881, 10.438], [-15.674, -4.156, 10.53], [-7.338, 0.741, 10.53], [-7.338, -4.156, 10.53], [-7.6, -5.707, 10.88], [-7.6, 4.087, 10.88], [-7.6, -0.81, 10.88], [-11.242, -1.03, 10.928], [-11.242, -5.927, 10.928], [-2.906, -1.03, 10.928], [-11.613, -4.384, 11.217], [-3.278, 0.513, 11.217], [-11.613, 0.513, 11.217], [-12.52, -1.937, 11.312], [-12.52, -6.834, 11.312], [-4.184, -1.937, 11.312], [-12.93, -3.488, 11.488], [-4.594, 1.408, 11.488], [-4.594, -3.488, 11.488], [-8.035, -8.143, 11.67], [-8.035, 1.65, 11.67], [-8.035, -3.246, 11.67], [-8.396, -1.706, 11.965], [-8.396, -6.602, 11.965], [-8.396, 3.191, 11.965], [-9.984, -1.459, 11.833], [-9.984, -6.356, 11.833], [-1.648, -1.459, 11.833], [-13.501, -3.758, 12.972], [-5.121, 1.122, 12.992], [-5.171, -3.712, 12.979], [-7.941, -6.226, 13.458], [-7.939, 3.571, 13.458], [-7.946, -1.326, 13.462], [-11.321, -3.914, 14.409], [-3.066, 1.073, 14.64], [-11.359, 1.055, 14.466], [-12.922, -4.153, 14.422], [-4.643, 0.771, 14.493], [-4.617, -4.108, 14.438], [-4.926, -5.673, 14.684], [-13.261, -5.698, 14.74], [-4.938, -0.78, 14.836], [-8.468, -1.066, 14.967], [-8.421, -5.952, 14.973], [-8.46, 3.866, 14.957], [-8.824, -4.397, 15.147], [-8.884, -9.277, 15.107], [-8.88, 0.483, 15.154], [-9.767, -1.97, 15.306], [-9.728, -6.823, 15.356], [-9.743, 2.953, 15.317], [-10.151, -3.532, 15.455], [-10.134, -8.371, 15.568], [-10.161, 1.404, 15.489], [-13.64, -3.241, 15.544], [-5.478, 1.661, 15.547], [-5.366, -3.242, 15.58], [-5.598, -6.579, 15.842], [-5.674, 3.225, 15.884], [-5.676, -1.699, 15.948], [-7.187, -6.337, 15.933], [-7.244, 3.553, 15.962], [-7.263, -1.43, 15.972], [-10.714, -3.801, 16.936], [-2.137, 1.196, 17.125], [-10.683, 1.176, 16.99], [-13.252, -1.281, 17.237], [-13.347, -6.228, 17.303], [-5.116, -1.356, 17.421], [-9.726, -3.534, 19.358], [-9.781, -8.492, 19.686], [-9.674, 1.397, 19.41], [-11.009, -3.978, 18.505], [-2.621, 0.928, 18.636], [-10.953, 0.943, 18.554], [-11.259, -0.618, 18.82], [-11.342, -5.52, 18.828], [-2.99, -0.632, 18.806], [-6.947, -5.652, 19.536], [-15.294, -5.662, 19.992], [-6.906, -0.745, 19.78], [-15.973, -4.875, 18.703], [-7.185, 0.549, 18.781], [-7.416, -4.605, 18.341], [-7.616, -7.088, 19.273], [-7.692, 2.745, 20.385], [-7.585, -2.098, 19.258], [-8.174, -8.532, 19.665], [-8.164, 1.284, 19.898], [-8.135, -3.59, 19.428], [-12.263, -3.05, 18.937], [-3.922, 1.823, 18.971], [-3.899, -3.076, 19.012], [-12.607, -1.495, 18.694], [-12.669, -6.43, 18.742], [-4.32, -1.536, 18.808], [-5.366, -5.851, 19.759], [-13.726, -5.942, 19.863], [-5.322, -1.042, 20.019], [-15.747, -4.375, 20.98], [-7.813, 0.027, 20.976], [-7.61, -4.604, 20.671], [-15.159, -3.587, 23.172], [-19.75, 0.831, 23.277], [-16.033, 0.299, 23.019], [-17.902, -6.752, 23.407], [-22.445, -2.472, 23.515], [-18.845, -2.946, 23.135], [-20.625, -10.062, 23.222], [-25.213, -5.631, 23.141], [-21.49, -6.249, 22.901], [-17.296, -1.426, 26.18], [-13.599, -1.974, 26.254], [-18.211, 2.39, 26.26], [-20.114, -4.71, 26.17], [-16.347, -5.231, 26.331], [-20.966, -0.852, 26.362], [-22.834, -7.923, 26.11], [-19.171, -8.546, 26.316], [-23.842, -4.176, 26.349], [-19.4, 0.573, 29.392], [-15.695, 0.029, 29.392], [-11.99, -0.515, 29.392], [-22.178, -2.692, 29.392], [-18.473, -3.236, 29.392], [-14.769, -3.78, 29.392], [-24.957, -5.956, 29.392], [-21.252, -6.5, 29.392], [-17.547, -7.044, 29.392], [-16.312, -2.329, 32.595], [-20.943, 2.024, 32.595], [-17.238, 1.48, 32.595], [-19.091, -5.593, 32.595], [-23.722, -1.24, 32.595], [-20.017, -1.785, 32.595], [-21.869, -8.858, 32.595], [-26.5, -4.505, 32.595], [-22.796, -5.049, 32.595]]}, "notes_on_the_results": {"warnings": ["To fit the cell, the film is strained by over 7% in one direction, far more than a thick film would hold.", "The face's reconstructions come from short searches, so the film or the bare face may prefer yet another.", "By PET-MAD's energies of known phases, these two would react, by 0.84 eV an atom. This is their contact before any new phase has grown."], "why_null": "Values of work_of_adhesion_J_per_m2, work_to_part_J_per_m2, work_to_part_before_sides_relax_J_per_m2, work_to_part_by_PET_MAD_J_per_m2, given_back_as_sides_relax_J_per_m2, contact_angle_degrees, first_layer_above_highest_ceramic_atom_angstrom, first_layer_to_nearest_ceramic_atom, electron_barrier_with_HSE06_edges_eV and barrier_range_over_the_middle_atoms_eV that aren't known to be sound are left out."}, "run_times": ["search of a film's placings with PET-MAD (180 atoms): 251 s on 16 vCPUs (AMD EPYC).", "r²SCAN+rVV10 relaxation of a slab, 5 runs (36 to 180 atoms): 81 to 669 s each on 16 vCPUs (AMD EPYC, Intel Xeon).", "r²SCAN+rVV10 single point of a bare slab, 2 runs (144 atoms): 49 to 67 s each on 16 vCPUs (AMD EPYC, Intel Xeon).", "r²SCAN+rVV10 single point of a bare film in the DFT code, 2 runs (36 atoms): 37 to 50 s each on 16 vCPUs (AMD EPYC, Intel Xeon).", "r²SCAN+rVV10 single point of a joined cell, 2 runs (180 atoms): 145 to 262 s each on 16 vCPUs (AMD EPYC, Intel Xeon).", "r²SCAN+rVV10 single point of a crystal (12 atoms): 40 s on 16 vCPUs (Intel Xeon).", "HSE06 single point of a crystal (12 atoms): 16 s on 16 vCPUs (Intel Xeon).", "search of a film's placings with PET-MAD (180 atoms): 199 s on 16 vCPUs (AMD EPYC).", "r²SCAN+rVV10 relaxation of a joined cell (180 atoms): 529 s on 16 vCPUs (AMD EPYC).", "r²SCAN+rVV10 relaxation of a bare slab, 2 runs (144 atoms): 124 to 397 s each on 16 vCPUs (AMD EPYC, Intel Xeon).", "r²SCAN+rVV10 relaxation of a bare film in the DFT code, 2 runs (36 atoms): 76 to 283 s each on 16 vCPUs (Intel Xeon)."]}